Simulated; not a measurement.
{"formula": "Ag4HfTe4", "space_group": "I-42m", "property": "effective masses", "method": {"name": "r²SCAN+rVV10 without spin–orbit coupling or phonons, as the bare bands' conductivity masses, averaged over each edge's carriers at 300 K", "program": "The DFT code and BoltzTraP2 26.3.1", "known_error": "In our tests against HSE06 with spin–orbit coupling, r²SCAN's mean masses were 8% off for the electrons of 12 semiconductors and 13% off for the holes of nine, which were mostly too light."}, "notes": ["A carrier's mass is the harmonic mean over directions.", "The distance to the next band is the least at one k-point, among the states within 0.1 eV of the edge.", "Spin–orbit coupling on its heavy atoms can change the masses markedly.", "Coordinates of k are in the reciprocal axes of the conventional cell.", "The remaining notes are on the crystal's structure and ground state.", "r²SCAN+rVV10 puts Cu's and Ag's filled d levels too high, so such a compound's gap is typically 0.6 to 1.1 eV too narrow, and can close.", "With spin–orbit coupling a gap in r²SCAN+rVV10 is usually too narrow, so it needn't be nearer the real one than the gap without."], "values": {"electron_mass_mₑ": 0.73, "electron_masses_by_direction_mₑ": {"in the ab plane": 0.59, "along c": 1.4}, "electron_density_of_states_mass_mₑ": 1.7, "effective_density_of_conduction_states_at_300_K_per_cm3": 5.5e+19, "conduction_bottom_at": "near k = (0, 0, 0.33)", "distance_to_the_next_conduction_band_eV": 0.08, "hole_mass_mₑ": 1.2, "hole_masses_by_direction_mₑ": {"in the ab plane": 0.87, "along c": 3.8}, "hole_density_of_states_mass_mₑ": 2.8, "effective_density_of_valence_states_at_300_K_per_cm3": 1.2e+20, "valence_top_at": "near k = (0.45, 0.45, 0)", "distance_to_the_next_valence_band_eV": 0.02}, "structure": {"cell": {"a": 6.438, "c": 12.875}, "sites": [["Ag", "4c", 0, 0.5, 0], ["Ag", "4e", 0, 0, 0.2443], ["Hf", "2a", 0, 0, 0], ["Te", "8i", 0.2494, 0.2494, 0.1236]], "relaxed_in": "r²SCAN+rVV10", "starting_structure": "a calculated one from the Alexandria database"}, "ground_state": {"method": "r²SCAN+rVV10", "program": "dft", "energy_above_hull_meV_per_atom": 60, "magnetic_order": "none"}, "run_times": {"this_property": ["r²SCAN+rVV10 single point with band energies, 2 runs (9 atoms, 32 k-points): 10 s (bands at 1 k-point) and 20 s (bands at 27 k-points) on 4 vCPUs (AMD EPYC).", "r²SCAN+rVV10 single point with band energies, 5 runs (9 atoms, 32 k-points): from 23 s (bands at 161 k-points) to 57 s (bands at 320 k-points) on 16 vCPUs (AMD EPYC), summing to 3.0 min.", "BoltzTraP2, band interpolation and Boltzmann transport (9 atoms, 7 bands, 517 irreducible k-points): 14 s on 4 vCPUs (AMD EPYC).", "Together these used 51 vCPU-minutes."]}}